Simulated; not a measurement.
{"formula": "Cu2(AsO4)Cl", "space_group": "P2_1/m", "property": "effective masses", "method": {"name": "r²SCAN without spin–orbit coupling or phonons, as the bare bands' conductivity masses, averaged over each edge's carriers at 300 K", "program": "The DFT code and BoltzTraP2 26.3.1", "known_error": "We have no test on magnets or on bands as narrow as its electrons', whose masses depend strongly on the functional, and whose real carriers often hop as small polarons."}, "notes": ["A carrier's mass is the harmonic mean over directions.", "The distance to the next band is the least at one k-point, among the states within 0.1 eV of the edge.", "The moments are held in their order, which a real crystal may have lost at 300 K. Another order, even of nearly the same energy, can halve or double a heavy mass.", "Values are capped at 50 mₑ. A heavier mass is only rough, and the interpolation's noise can make it far too light.", "The remaining notes are on the crystal's structure and ground state.", "r²SCAN can choose the wrong magnetic order, or give one to a crystal that really has none."], "caution": "Some of these results are doubtful; see the notes after them.", "values": {"electron_mass_mₑ": 12, "electron_masses_by_direction_mₑ": {"along b": 9.7, "at 3° from [101]": 12, "at 8° from [10−1]": 15}, "electron_density_of_states_mass_mₑ": 8.5, "effective_density_of_conduction_states_at_300_K_per_cm3": 6.2e+20, "distance_to_the_next_conduction_band_of_its_spin_eV": 0.0, "hole_mass_mₑ": 1.8, "hole_masses_by_direction_mₑ": {"along a": 0.83, "along b": 2.3, "normal to the ab plane": "over 50"}, "hole_density_of_states_mass_mₑ": 4.2, "effective_density_of_valence_states_at_300_K_per_cm3": 2.2e+20, "distance_to_the_next_valence_band_of_its_spin_eV": 0.0}, "structure": {"cell": {"a": 5.259, "b": 6.696, "c": 6.388, "beta": 93.31}, "sites": [["Cu", "2a", 0, 0, 0], ["Cu", "2e", 0.3846, 0.25, 0.2427], ["As", "2e", 0.5369, 0.25, 0.7577], ["O", "2e", 0.3125, 0.25, 0.941], ["O", "2e", 0.3637, 0.25, 0.5335], ["O", "4f", 0.2695, 0.5453, 0.2139], ["Cl", "2e", 0.8484, 0.25, 0.2263]], "relaxed_in": "r²SCAN", "starting_structure": "a calculated one from the Materials Project"}, "ground_state": {"method": "r²SCAN", "program": "dft", "energy_above_hull_meV_per_atom": 34, "magnetic_order": "antiferromagnetic"}, "notes_on_the_results": {"notes": ["Holes: 0.83 mₑ along a, 2.27 along b and 890 normal to the ab plane, with a harmonic mean of 1.82. Their density-of-states mass, with all bands and valleys, is 4.21 mₑ. Two bands of one spin meet at the edge.", "The gap of these bands, 0.77 eV, is well under HSE06's, 3.18, but HSE06 can overstate the gaps of such compounds, so either may be the nearer.", "The magnetic cell is twice as large as the crystal's primitive cell. That folds the bands, so the next band can be the same one, brought from another wavevector.", "The remaining notes are on the crystal's structure and ground state.", "Without a U, the gap in r²SCAN of a compound with moments on an open d shell can be several times too narrow."]}, "run_times": {"this_property": ["r²SCAN single point with band energies, 8 runs (32 atoms, 84 k-points, spin-polarised): from 22 s (bands at 1 k-point) to 2.4 min (bands at 260 k-points) on 16 vCPUs (AMD EPYC), summing to 12 min.", "BoltzTraP2, band interpolation and Boltzmann transport (32 atoms, 16 bands, 522 irreducible k-points): 7 s on 4 vCPUs (Intel Xeon).", "Together these used 3.2 vCPU-hours."]}}